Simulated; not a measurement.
{"formula": "Y2HgO4", "space_group": "C2/m", "property": "relaxed structure and formation energy", "method": {"name": "r²SCAN", "program": "dft", "known_error": "On oxides and halides in our tests, it missed measured formation enthalpies by 0.07 eV per atom and volumes by 1% on average. Its competing phases and elements may have used any of our builds. Put on one zero, their energies agreed within 0.13 meV per atom in nine of ten, but about one magnetic run in fifty ended in another state."}, "notes": ["A learned potential took the relaxation's first steps, and DFT finished it. No distortion of lower symmetry was looked for, except any that an order of spins or orbitals brings, so the crystal may be unstable against one.", "The values with spin–orbit coupling rest on a further run, with no atom moved. All the others leave it out.", "The hull is built from a list of measured and predicted phases of these elements, in the same method. Most of those were relaxed by a learned potential and then loosely by DFT, which in a few left the potential's cell as it was.", "In our tests the cohesive energies of 22 transition metals missed by 0.4 eV per atom on average, and a compound carries its elements' errors in proportion.", "A label such as Y1 counts that element's sites, in the structure's order.", "The relaxed crystal is itself among the listed phases, one from the Materials Project.", "The gap in r²SCAN is typically 20 to 30% too narrow, by our tests."], "values": {"formation_energy_eV_per_atom": -2.896, "energy_above_hull_meV_per_atom": 0, "cohesive_energy_eV_per_atom": 5.76, "band_gap_eV": 2.76, "gap_is_direct": false, "least_direct_gap_eV": 2.83, "density_g_per_cm3": 7.08, "volume_Å3_per_atom": 14.83, "magnetic_order": "none", "formation_energy_with_spin_orbit_eV_per_atom": -2.902, "band_gap_with_spin_orbit_eV": 2.77, "least_direct_gap_with_spin_orbit_eV": 2.86, "dimensions_of_bonding": 3, "is_polar": false, "nearest_neighbours_Å": {"Hg–O": 1.99, "Y–O": 2.21}, "neighbours": {"Y1 and Y2": "7 O at 2.21 to 2.55 Å", "Hg": "4 O (2 at 1.99 and 2 at 2.77 Å, the nearest two 176° apart) [HgO₄, with angles of 81, 85, 92 and 176°]", "O1": "4 Y (2 at 2.21, 1 at 2.24 and 1 at 2.33 Å)", "O2": "4 Y (2 at 2.33, 1 at 2.49 and 1 at 2.55 Å) and 2 Hg at 2.77 Å", "O3 and O4": "1 Hg at 1.99 Å and 3 Y at 2.30 to 2.44 Å"}, "shortest_distances_of_other_pairs_Å": {"Hg–Hg": 3.04, "Y–Hg": 3.41, "Y–Y": 3.61}, "lowest_mixture_of_other_formulas": [{"formula": "Y2O3", "space_group": "Ia-3", "share_of_atoms": 0.714, "formation_energy_eV_per_atom": -3.871, "structure_is_from": "the Materials Project"}, {"formula": "HgO", "space_group": "Pnma", "share_of_atoms": 0.286, "formation_energy_eV_per_atom": -0.403, "structure_is_from": "the Materials Project"}], "energy_above_that_mixture_meV_per_atom": -16}, "structure": {"cell": {"a": 13.562, "b": 3.61, "c": 10.048, "beta": 122.42}, "sites": [["Y", "4i", 0.1192, 0, 0.4613], ["Y", "4i", 0.3401, 0, 0.1997], ["Hg", "4i", 0.3868, 0, 0.8391], ["O", "4i", 0.0823, 0, 0.6531], ["O", "4i", 0.267, 0, 0.3871], ["O", "4i", 0.2979, 0, 0.9454], ["O", "4i", 0.4646, 0, 0.7186]], "relaxed_in": "r²SCAN", "before_relaxation": {"source": "a calculated one from the Materials Project", "space_group": "C2/m", "cell": {"a": 13.599, "b": 3.606, "c": 10.08, "beta": 122.69}, "sites": [["Y", "4i", 0.119, 0, 0.4615], ["Y", "4i", 0.3397, 0, 0.1995], ["Hg", "4i", 0.3869, 0, 0.8388], ["O", "4i", 0.0827, 0, 0.6528], ["O", "4i", 0.2661, 0, 0.3863], ["O", "4i", 0.2977, 0, 0.9459], ["O", "4i", 0.465, 0, 0.7176]]}}, "notes_on_the_results": {"notes": ["Through its 7 O, Y1 shares edges with 9 Y and 3 Hg, and corners with 1 Y and 2 Hg. Through its 7 O, Y2 shares edges with 8 Y and 2 Hg, and corners with 1 Y and 2 Hg. Through its 4 O, Hg shares edges with 5 Y, and corners with 4 Y and 2 Hg (Hg–O–Hg 81°).", "The formation energy is relative to hcp Y (ferromagnetic in r²SCAN, unlike the real metal; the moments lower that metal by about 40 meV per Y atom), solid Hg and O₂ molecules.", "Learned potentials relaxed some other structures of this formula and put them higher, and DFT didn't calculate them. The nearest is in space group Fd-3m, and is estimated to lie about 120 meV per atom higher.", "No moments survive from a start with parallel spins.", "The band gap is indirect, from a point near k = (1, 0.33, 0) to Γ. The least direct gap lies at Γ. Here k is in the reciprocal axes of the conventional cell."]}, "run_times": {"relaxation_and_ground_state": ["The learned potential PET-MAD, first guess at the structure, which DFT may not use (14 atoms): 14 s on 4 vCPUs (AMD EPYC).", "r²SCAN single point, 3 runs (14 atoms): from 6 s (36 k-points) to 11 s (200 k-points) on 4 vCPUs, summing to 27 s.", "r²SCAN relaxation (14 atoms, 54 k-points, 5 steps): 22 s on 4 vCPUs (Intel Xeon Platinum 8259CL).", "r²SCAN single point with band energies, 2 runs (14 atoms, 54 k-points): 12 s (bands at 40 k-points) and 37 s (bands at 106 k-points) on 4 vCPUs (Intel Xeon).", "r²SCAN+SOC single point with band energies (14 atoms, 36 k-points, bands at 11 k-points): 28 s on 4 vCPUs (Intel Xeon Platinum 8375C).", "Together these used 9.3 vCPU-minutes."]}}